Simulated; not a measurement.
{"formula": "ErSi", "space_group": "Cmcm", "property": "an error bar on a formation energy", "method": {"name": "BEEF-vdW's ensemble, starting from the crystal as relaxed in r²SCAN", "program": "VASP 6.6.1", "settings": {"compare": "elements"}, "run_in": "BEEF-vdW", "as_run": ["Energies in BEEF-vdW, by VASP. Each spread is one standard deviation over its ensemble of functionals, with the structures and densities held.", "The crystal was relaxed again in BEEF-vdW, and its volume grew by 0.1%."], "by_quantity": ["formation energy: BEEF-vdW, with its ensemble's spread"], "in_general": "The crystal, its elements and competing phases are relaxed in BEEF-vdW, a trained functional with an ensemble of variants (Wellendorff et al., 2012). Of our 124 nonmagnetic compounds, 65% had a measured enthalpy within one spread. BEEF-vdW's formation enthalpies were 0.18 eV per atom too shallow for insulators, 0.12 for carbides, nitrides and borides, and about right for intermetallics. The spread misses errors that all variants share, as in NiO. VASP gives the energies, their parts, forces and stresses, and ASE makes the ensemble's members from the parts. Our own scripts step the structures to their minima, take differences between phases, and work out the members' spread and shares.", "caveats": ["Our PAW files hold the 4f electrons of Er in the core, as those of a trivalent ion, so its 4f moments and levels are left out unless a method treats that shell by name."]}, "notes": ["Energies in BEEF-vdW, by VASP. Each spread is one standard deviation over its ensemble of functionals, with the structures and densities held.", "It wasn't set against any competing phase."], "values": {"formation_energy_in_BEEF-vdW_in_eV_per_atom": -0.802, "spread_of_the_formation_energy_over_BEEF-vdW's_ensemble_in_eV_per_atom": 0.138}, "structure": {"cell": {"a": 4.221, "b": 10.402, "c": 3.795}, "sites": [["Er", "4c", 0, 0.1403, 0.25], ["Si", "4c", 0, 0.423, 0.25]], "relaxed_in": "r²SCAN", "starting_structure": "a measured one from the Crystallography Open Database"}, "notes_on_the_results": {"notes": ["The crystal was relaxed again in BEEF-vdW, and its volume grew by 0.1%.", "Formation energy: −0.802 eV per atom, with a spread of 0.138, from hcp Er (space group P6_3/mmc) and Si (space group Fd-3m)."], "on_the_method": {"uncertainty_of_the_calculation": {"formation energy": "0.14 eV per atom"}}}, "run_times": {"this_calculation": ["VASP, BEEF-vdW single point (4 atoms, 75 k-points, light settings): 12 s on 16 vCPUs (AMD EPYC).", "The learned potential PET-OMat, finite-difference Hessian to precondition DFT's relaxation, 2 runs (4 atoms): 10 s each on 4 vCPUs (AMD EPYC).", "VASP, BEEF-vdW relaxation, 2 runs (4 atoms, 3 steps): 47 s (216 k-points) and 2.6 min (1,408 k-points) on 16 vCPUs.", "VASP, BEEF-vdW single point with its error ensemble, 3 runs: from 25 s (2 atoms, 8×8×8 k-mesh) to 88 s (4 atoms, 1,408 k-points) on 16 vCPUs (AMD EPYC), summing to 2.4 min.", "Together these used 98 vCPU-minutes."]}}